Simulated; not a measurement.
{"about": "The threshold displacement energy is the least kinetic energy that one atom of a crystal has to be given for a defect to be left behind. It decides which ions and electrons damage the crystal in plasma etching, ion implantation and electron microscopy, and it depends strongly on the direction of the kick.", "case": "O, bonded to 2 Si, in Si2N2O (sinoite structure), kicked in one direction (random direction 3, along [−0.25 0.08 −1], 75° from pointing at a bonded neighbour)", "series": ["Displacing O, bonded to 2 Si, in Si2N2O (sinoite structure), as the kick's direction (indexed in axes of about 8.9, 5.5 and 4.8 Å) changes", "Displacing an atom Z, bonded to 2 A, in crystals A2X2Z of the sinoite structure, with the kick's direction fixed (random direction 3, along [−0.25 0.08 −1], 75° from pointing at a bonded neighbour), as the crystal changes"], "method": "Born–Oppenheimer molecular dynamics in r²SCAN, in VASP (plane waves to 400 eV, the PAW files Si_GW, N_GW_new, O_GW_new, the Γ point alone, no spin, and Gaussian smearing of 0.1 eV), in a cell of 200 atoms at the lattice constants of r²SCAN. One atom of the relaxed crystal is given the kick, and our own velocity Verlet integrator moves the atoms on VASP's forces. Friction on the half of the atoms that lie farthest from the kick stands in for the rest of the crystal. A trajectory ends once every atom is back on a site of its own element, though not necessarily its first one, or once the damage has stopped changing. What is left is then relaxed, and counts as damage if an atom is still out of place and the cell lies over 0.5 eV above the perfect one. The kick is raised in strides of 20%, or more while no atom gets far, and the first stride that leaves damage is halved. Where an atom first went over 1.8 bonds and came back, at under two thirds of the threshold, the kicks 9.5% on either side are tried too.", "limits": "The nuclei are classical and start at rest, with no thermal or zero-point motion, which would blur the threshold. The electrons stay in their lowest state without spin, so excited states and doping play no part. The cell as a whole is neutral, though a vacancy and an interstitial in it can take opposite charges. Damage counts as lasting if it's still there at the end, however small the barrier to its healing, so much of it may not survive at room temperature. A stronger kick doesn't always leave more damage, and a narrow window of damage can be missed between the kicks that were tried, or below them.", "tests_of_the_method": "The cell's size, the friction and the rules for ending a trajectory were tested without DFT, on 180 thresholds in eight classical models of Si, diamond, SiC, GaN, CdTe, quartz and MgO, against longer runs in cells of about 4,000 atoms with no friction, and with the damage relaxed in both. Of the thresholds for any damage, 60% were the same and 86% within 20%, but 8% differed by over a factor of 1.5, and those for a vacancy and an interstitial did about as well. In the same models a search in steps of 9.5% found a lower window of damage in a tenth of the cases, a median 30% lower. The PAW files' errors at short range are from two free atoms' energy in r²SCAN, in VASP at 400 eV, less that with all electrons, in PySCF. Of 24 relaxed vacancy–interstitial pairs that were drawn at random (in Al2O3, AlN, GaAs, Ge, MgO, Si3N4, SiC, SiGe, SiO2), and run for 0.5 ps at about 250 K, 24 lasted. ", "lab_check": "In oxides this method missed its check against measurements. It sets r²SCAN's least threshold for a vacancy and an interstitial, over 10 to 16 directions, against one study's least threshold for each atom, as measured by irradiation with electrons: Al in Al2O3, 16.4 against 18 eV (−9%, Radiation Effects 74, 181 (1983)); O in Al2O3, 21.6 against 76 eV (−72%, Radiation Effects 74, 181 (1983)); O in MgO, 19.7 against 49 eV (−60%, J. Chem. Phys. 90, 807 (1989)). Other measurements for O in Al2O3 run from 40 to 90 eV. The median error is 60%, against a pass mark of 25%. Of the 3 pairs whose measured values differ by a factor of 1.5 or more, 3 are in the right order, against a mark of 80%, and the error in their log ratios is 81% of those ratios' size, against a mark of 50%. That is 3 of the 6 atoms that were planned, and the rest were left out for their cost and their little use in chips. Our damage may be among any element and has to last only a picosecond or less, whereas a measurement is put down to one element, and sees only defects that last far longer. The cause of the miss isn't known. These lowest pairs were each run for 0.5 ps at about 280 K and at 890 K. That of O in Al2O3 healed in one of its two runs, but the next lowest, at 23.7 eV, lasted, as did the other two.", "crystal_in_r²SCAN": {"name": "Si2N2O (sinoite structure)", "axes_in_which_directions_are_indexed_Å": {"a": [8.882, 0.0, 0.0], "b": [0.0, 5.493, 0.0], "c": [0.0, 0.0, 4.853]}, "volume_per_atom_Å³": 11.84, "masses_Da": {"Si": 28.08, "N": 14.01, "O": 16.0}, "shortest_distance_between_the_supercell's_images_Å": 14.3, "the_struck_atom's_bonds_Å": {"Si": [1.63, 1.63]}, "the_struck_atom's_Bader_charge": -1.63, "mean_Bader_charges": {"Si": 3.12, "N": -2.3, "O": -1.63}}, "direction": {"name": "random direction 3, along [−0.25 0.08 −1], 75° from pointing at a bonded neighbour", "unit_vector": [-0.413, 0.081, -0.907], "atoms_near_its_line": [{"element": "Si", "ahead_Å": 0.44, "aside_Å": 1.57}, {"element": "N", "ahead_Å": 3.49, "aside_Å": 0.59}, {"element": "Si", "ahead_Å": 4.84, "aside_Å": 0.48}]}, "threshold_displacement_energy_in_r²SCAN": {"for_any_lasting_damage": {"eV": 10.4, "between_eV": [9.95, 10.9]}, "for_a_vacancy_and_an_interstitial": {"eV": 10.4, "between_eV": [9.95, 10.9]}, "about": "Each is the middle of the two kicks that it lies between. The second needs an empty site: one that is left over when as many sites as possible are each given an atom of their own, within 0.8 of their shortest bond, or 0.65 for an atom of another element that has a nearer site. In this open network, an atom with up to four neighbours also fills its first site while it keeps half of them, and has no bond to its own element. And a left-over site with up to four neighbours counts as empty only if the changes in all the atoms' coordination numbers, taken without sign and with 2 more for each bond between anions, add up to more than its own number of neighbours. Otherwise the network is taken to have only switched bonds. The second is usually sought up to three times the first, or 153 eV. The first also counts switched bonds and swapped atoms, if they cost over 0.5 eV. Either counts damage among any of the crystal's elements, and not only the struck one."}, "kicks_tried_in_r²SCAN": [{"kick_eV": 9.95, "outcome": "no damage: the crystal healed", "farthest_move_of_the_struck_atom_Å": 2.0, "most_kinetic_energy_of_another_atom_eV": 0.6, "fs": 159, "steps": 76, "drift_in_energy_as_percent_of_the_kick": 2.1}, {"kick_eV": 10.9, "outcome": "damage (empty sites: 1 O; atoms between sites or sharing one: 1 O)", "farthest_move_of_the_struck_atom_Å": 2.55, "most_kinetic_energy_of_another_atom_eV": 0.4, "stored_energy_eV": 7.25, "fs": 233, "steps": 81, "drift_in_energy_as_percent_of_the_kick": 2.8}, {"kick_eV": 11.9, "outcome": "damage (empty sites: 1 O; atoms between sites or sharing one: 1 O)", "farthest_move_of_the_struck_atom_Å": 2.88, "most_kinetic_energy_of_another_atom_eV": 0.5, "stored_energy_eV": 7.3, "fs": 221, "steps": 81, "drift_in_energy_as_percent_of_the_kick": 2.6}], "course_of_the_weakest_damaging_kick_in_r²SCAN": {"kick_eV": 10.9, "columns": ["fs", "the struck atom's distance from its site, Å", "its kinetic energy, eV", "the cell's potential energy, eV"], "rows": [[2.94, 0.33, 10.23, 0.68], [3.92, 0.44, 9.82, 1.09], [5.91, 0.65, 8.87, 2.0], [9.01, 0.96, 7.21, 3.53], [12.38, 1.25, 5.36, 5.17], [19.06, 1.7, 2.56, 7.56], [28.46, 2.09, 0.8, 8.89], [43.97, 2.42, 0.49, 9.08], [61.51, 2.53, 0.22, 9.1], [93.09, 2.55, 0.2, 8.94], [138.7, 2.32, 0.08, 8.75], [208.87, 2.23, 0.16, 8.53]], "highest_potential_energy": {"eV": 9.38, "as_percent_of_the_kick": 86, "fs": 54.5, "the_struck_atom's_distance_from_its_site_Å": 2.55}, "most_kinetic_energy_of_another_atom": {"element": "N", "eV": 0.38, "fs": 82.6}, "closest_approaches_Å": {"N–N": 2.63, "N–O": 1.38, "N–Si": 1.65, "O–O": 2.25, "O–Si": 1.57, "Si–Si": 2.47}, "error_of_the_PAW_files_for_two_free_atoms_that_close_as_percent_of_the_kick": {"N–O": 0.4, "N–Si": 0.2, "O–Si": 0.5}}, "what_it_leaves_in_r²SCAN": {"kick_eV": 10.9, "the_struck_atom_ends": "between sites, 2.2 Å from its start", "empty_sites": [{"element": "O", "from_the_struck_atom's_site_Å": 0.0}], "atoms_out_of_place": 1, "those_atoms": [{"atom": "the struck O (number 8)", "moved_Å": 2.2, "nearest_site": "N", "from_that_site_Å": 1.53, "from_the_nearest_empty_site_or_its_periodic_image_Å": 2.2, "neighbours_Å": [["N", 1.51], ["Si", 1.88]]}], "atoms_that_took_a_like_atom's_site": 0, "stored_energy_eV": 7.25, "stored_as_percent_of_the_kick": 67}, "energies_by_method": {"about": "Single points in VASP, without spin, on the r²SCAN structures from the kick of 10.9 eV, each less the perfect cell's energy in the same method. They show how far the methods agree on the energies behind the threshold, and aren't thresholds themselves.", "potential_energy_of_its_highest_frame": {"r²SCAN": {"eV": 9.38}, "PBEsol": {"eV": 8.42, "percent_over_r²SCAN": -10.2}, "RPBE": {"eV": 8.35, "percent_over_r²SCAN": -11.0}, "HSE06": {"eV": 9.33, "percent_over_r²SCAN": -0.5}, "with_other_settings": {"r²SCAN on four k-points": {"eV": 9.38, "percent_over_r²SCAN": 0.0}}, "the_methods_agree_on_its_sign": true}, "energy_stored_in_the_relaxed_damage": {"r²SCAN": {"eV": 7.25}, "PBEsol": {"eV": 6.48, "percent_over_r²SCAN": -10.7}, "RPBE": {"eV": 6.41, "percent_over_r²SCAN": -11.6}, "HSE06": {"eV": 7.23, "percent_over_r²SCAN": -0.3}, "with_other_settings": {"r²SCAN on four k-points": {"eV": 7.25, "percent_over_r²SCAN": 0.1}}, "the_methods_agree_on_its_sign": true}, "spin": "In r²SCAN, a start from parallel moments on the atoms around the damage finds no lower state with spin."}, "projectiles_from_r²SCAN's_threshold_for_any_damage": {"about": "The least energy with which each could hand a free atom of this element 10.4 eV, in one head-on collision. These aren't a real ion's thresholds: it loses energy on its way in and pushes on several atoms at once, but in a compound can hand on more by way of another element's atom.", "ions_eV": {"H": 46.6, "He": 16.2, "B": 10.8, "F": 10.5, "Ar": 12.7, "As": 17.9, "Xe": 26.9}, "electron_keV": 70.9}, "structures": {"about": "Lengths are in Å, positions are Cartesian, and atoms are counted from 0.", "primitive_cell": {"symbols": ["Si", "Si", "Si", "Si", "N", "N", "N", "N", "O", "O"], "cell": [[4.4412, -2.7465, 0.0], [4.4412, 2.7465, 0.0], [0.0, 0.0, 4.8528]], "positions": [[1.5688, -0.8306, 0.0012], [7.3137, 0.8306, 2.4276], [7.3137, -0.8306, 0.0012], [1.5688, 0.8306, 2.4276], [1.9322, -0.6825, 1.6759], [6.9502, 0.6825, 4.1023], [6.9502, -0.6825, 1.6759], [1.9322, 0.6825, 4.1023], [4.4412, 1.5741, 4.5989], [4.4412, -1.5741, 2.1725]]}, "struck_atom_of_the_primitive_cell": 8, "supercell_in_primitive_vectors": [[2, 0, 2], [-2, -1, 1], [2, -2, -2]], "struck_atom_of_the_supercell": {"number": 8, "starts_at": [-4.442, 1.572, 9.448]}, "supercell_after_the_kick_of_10.9_eV": {"symbols": ["Si", "Si", "Si", "Si", "N", "N", "N", "N", "O", "O", "Si", "Si", "Si", "Si", "N", "N", "N", "N", "O", "O", "Si", "Si", "Si", "Si", "N", "N", "N", "N", "O", "O", "Si", "Si", "Si", "Si", "N", "N", "N", "N", "O", "O", "Si", "Si", "Si", "Si", "N", "N", "N", "N", "O", "O", "Si", "Si", "Si", "Si", "N", "N", "N", "N", "O", "O", "Si", "Si", "Si", "Si", "N", "N", "N", "N", "O", "O", "Si", "Si", "Si", "Si", "N", "N", "N", "N", "O", "O", "Si", "Si", "Si", "Si", "N", "N", "N", "N", "O", "O", "Si", "Si", "Si", "Si", "N", "N", "N", "N", "O", "O", "Si", "Si", "Si", "Si", "N", "N", "N", "N", "O", "O", "Si", "Si", "Si", "Si", "N", "N", "N", "N", "O", "O", "Si", "Si", "Si", "Si", "N", "N", "N", "N", "O", "O", "Si", "Si", "Si", "Si", "N", "N", "N", "N", "O", "O", "Si", "Si", "Si", "Si", "N", "N", "N", "N", "O", "O", "Si", "Si", "Si", "Si", "N", "N", "N", "N", "O", "O", "Si", "Si", "Si", "Si", "N", "N", "N", "N", "O", "O", "Si", "Si", "Si", "Si", "N", "N", "N", "N", "O", "O", "Si", "Si", "Si", "Si", "N", "N", "N", "N", "O", "O", "Si", "Si", "Si", "Si", "N", "N", "N", "N", "O", "O"], "cell": [[8.8825, -5.4931, 9.7056], [-13.3237, 2.7465, 4.8528], [0.0, -10.9861, -9.7056]], "positions": [[-7.32, -0.84, 4.86], [-1.63, 0.86, 7.31], [-1.58, -0.82, 4.86], [-7.33, 0.77, 7.35], [-6.95, -0.69, 6.54], [-2.15, 0.7, 8.95], [-1.96, -0.66, 6.53], [-6.84, 0.68, 8.98], [-5.11, 1.86, 7.37], [-4.45, -1.61, 6.99], [-7.29, -6.34, 0.0], [-1.56, -4.67, 2.42], [-1.6, -6.35, -0.01], [-7.32, -4.67, 2.43], [-6.97, -6.19, 1.68], [-1.93, -4.81, 4.1], [-1.92, -6.18, 1.68], [-6.95, -4.81, 4.1], [-4.44, -3.92, 4.61], [-4.44, -6.99, 2.2], [-2.87, -3.58, 0.0], [2.87, -1.91, 2.44], [2.86, -3.58, 0.0], [-2.88, -1.92, 2.43], [-2.5, -3.43, 1.68], [2.5, -2.06, 4.11], [2.53, -3.43, 1.68], [-2.51, -2.06, 4.11], [-0.01, -1.16, 4.61], [0.01, -4.31, 2.18], [-2.87, -3.57, 4.85], [2.89, -1.9, 7.29], [2.9, -3.57, 4.85], [-2.88, -1.92, 7.27], [-2.49, -3.43, 6.53], [2.47, -2.06, 8.95], [2.55, -3.42, 6.53], [-2.53, -2.07, 8.95], [-0.06, -1.07, 9.42], [0.02, -4.3, 7.03], [-2.88, -3.59, 9.7], [2.85, -1.9, 12.12], [2.86, -3.57, 9.7], [-2.88, -1.92, 12.14], [-2.52, -3.43, 11.38], [2.49, -2.07, 13.81], [2.51, -3.43, 11.38], [-2.5, -2.07, 13.81], [0.0, -1.17, 14.33], [-0.01, -4.3, 11.89], [1.57, -0.83, 0.0], [7.49, 0.85, 2.48], [7.33, -0.84, -0.08], [1.57, 0.83, 2.43], [1.94, -0.68, 1.67], [7.06, 0.72, 4.14], [6.97, -0.72, 1.68], [1.93, 0.69, 4.1], [4.46, 1.53, 4.59], [4.46, -1.55, 2.22], [-2.85, -9.04, -4.86], [2.86, -7.41, -2.42], [2.9, -9.08, -4.85], [-2.85, -7.35, -2.45], [-2.48, -8.86, -3.2], [2.49, -7.56, -0.75], [2.49, -8.92, -3.18], [-2.61, -7.55, -0.75], [-0.03, -6.7, -0.27], [-0.04, -9.81, -2.58], [-3.15, -9.05, 0.01], [2.86, -7.42, 2.43], [2.87, -9.07, 0.01], [-2.89, -7.4, 2.44], [-2.6, -8.92, 1.67], [2.52, -7.56, 4.11], [2.49, -8.93, 1.68], [-2.49, -7.55, 4.11], [0.02, -6.66, 4.58], [-0.04, -9.8, 2.16], [-2.86, -9.07, 4.86], [2.88, -7.42, 7.28], [2.88, -9.08, 4.85], [-2.85, -7.41, 7.28], [-2.47, -8.92, 6.53], [2.51, -7.56, 8.95], [2.53, -8.94, 6.53], [-2.5, -7.55, 8.95], [0.01, -6.68, 9.43], [0.03, -9.86, 6.99], [1.59, -6.33, -4.86], [7.31, -4.67, -2.43], [7.31, -6.33, -4.85], [1.58, -4.66, -2.42], [1.92, -6.17, -3.18], [6.95, -4.81, -0.75], [6.94, -6.18, -3.18], [1.92, -4.82, -0.74], [4.44, -3.92, -0.26], [4.43, -7.07, -2.67], [1.54, -6.34, 0.0], [7.32, -4.68, 2.43], [7.31, -6.33, 0.0], [1.58, -4.67, 2.43], [1.92, -6.18, 1.68], [6.97, -4.82, 4.11], [6.93, -6.18, 1.68], [1.96, -4.81, 4.11], [4.47, -3.86, 4.56], [4.43, -7.09, 2.16], [1.58, -6.33, 4.85], [7.31, -4.67, 7.29], [7.32, -6.34, 4.86], [1.59, -4.66, 7.28], [1.94, -6.18, 6.53], [6.93, -4.81, 8.96], [6.96, -6.18, 6.53], [1.94, -4.81, 8.96], [4.44, -3.88, 9.44], [4.45, -7.06, 7.03], [1.57, -6.33, 9.7], [7.31, -4.66, 12.13], [7.31, -6.32, 9.71], [1.56, -4.67, 12.12], [1.92, -6.18, 11.38], [6.95, -4.8, 13.8], [6.94, -6.17, 11.38], [1.92, -4.82, 13.8], [4.46, -3.92, 14.31], [4.44, -7.08, 11.88], [6.05, -3.57, 4.87], [11.71, -1.9, 7.26], [11.68, -3.54, 4.84], [6.05, -1.89, 7.26], [6.37, -3.43, 6.54], [11.38, -2.06, 8.95], [11.36, -3.42, 6.52], [6.4, -2.06, 8.94], [8.89, -1.15, 9.47], [8.88, -4.31, 7.05], [1.56, -11.81, -4.85], [7.32, -10.16, -2.44], [7.59, -11.81, -4.91], [1.55, -10.15, -2.41], [1.93, -11.66, -3.17], [6.94, -10.31, -0.76], [7.05, -11.68, -3.21], [1.94, -10.3, -0.75], [4.44, -9.4, -0.24], [4.47, -12.52, -2.66], [1.53, -11.8, -0.01], [7.33, -10.15, 2.42], [7.32, -11.81, 0.0], [1.53, -10.16, 2.43], [1.88, -11.67, 1.68], [6.98, -10.29, 4.1], [6.94, -11.66, 1.67], [1.92, -10.31, 4.11], [4.45, -9.44, 4.57], [4.42, -12.54, 2.18], [1.58, -11.82, 4.88], [7.34, -10.14, 7.28], [7.35, -11.81, 4.84], [1.6, -10.19, 7.28], [1.98, -11.71, 6.55], [6.95, -10.31, 8.95], [7.06, -11.66, 6.53], [1.93, -10.31, 8.96], [4.44, -9.41, 9.46], [4.52, -12.29, 6.91], [6.01, -9.07, 0.0], [11.78, -7.4, 2.43], [11.77, -9.06, 0.0], [6.0, -7.42, 2.43], [6.39, -8.92, 1.67], [11.41, -7.55, 4.1], [11.42, -8.92, 1.68], [6.36, -7.56, 4.1], [8.88, -6.7, 4.59], [8.9, -9.82, 2.15], [6.01, -9.08, 4.85], [11.75, -7.41, 7.28], [11.77, -9.07, 4.85], [6.01, -7.41, 7.28], [6.37, -8.93, 6.53], [11.38, -7.56, 8.95], [11.42, -8.93, 6.53], [6.38, -7.56, 8.96], [8.88, -6.65, 9.46], [8.9, -9.74, 7.04], [6.01, -14.55, -0.01], [11.78, -12.91, 2.42], [11.76, -14.56, 0.0], [6.0, -12.89, 2.42], [6.36, -14.4, 1.67], [11.44, -13.05, 4.11], [11.38, -14.41, 1.67], [6.38, -13.03, 4.1], [8.91, -12.18, 4.54], [8.88, -15.32, 2.16]]}}, "run_times": ["r²SCAN relaxation of the crystal's own cell in VASP (10 atoms): 422 s on 16 vCPUs (Intel Xeon).", "r²SCAN relaxation in VASP (200 atoms): 617 s on 32 vCPUs (Intel Xeon).", "a leg of a r²SCAN trajectory in VASP, 6 runs (200 atoms): 352 to 3,668 s each on 32 vCPUs (AMD EPYC, Intel Xeon).", "r²SCAN relaxation after a trajectory, in VASP, 2 runs (200 atoms): 826 to 1,095 s each on 32 vCPUs (AMD EPYC, Intel Xeon).", "single points in VASP (r²SCAN, PBEsol, RPBE), 3 runs (200 atoms): 235 to 349 s each on 32 vCPUs (AMD EPYC, Intel Xeon).", "single point in VASP (r²SCAN), 4 runs (200 atoms): 270 to 950 s each on 32 vCPUs (AMD EPYC, Intel Xeon).", "single points in VASP (r²SCAN, HSE06), 3 runs (200 atoms): 1,444 to 1,809 s each on 32 vCPUs (AMD EPYC, Intel Xeon).", "r²SCAN single point in VASP, with Bader's charges by critic2 (200 atoms): 233 s on 32 vCPUs (AMD EPYC)."]}